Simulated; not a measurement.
{"formula": "Y2Pt2Al", "space_group": "Immm", "property": "optical response and colour of a metal", "method": {"name": "r²SCAN", "program": "dft", "known_error": "In our tests on 21 metals, its reflectance near 633 nm missed the measured one by 4 percentage points in the median, but by 19 to 28 in copper, TiN and AuAl₂, and in an earlier test by 38 in VN."}, "notes": ["The spectrum is that of independent particles, without local fields or spin–orbit coupling. The free electrons' damping isn't calculated, but taken as 0.1 eV. The transitions between bands are smeared by 0.1 eV, and their lifetimes, which would smooth peaks and dips, are left out.", "A reflectance is a flat surface's at normal incidence, and the colour is that of its mirror reflection in daylight. They and ε are means over polarisations. The film is free-standing and has that mean ε, and the sunlight is AM1.5G. The sphere is far smaller than the wavelength, and a value for a range is a mean over photon energy. The dip is the lowest clear local minimum from 390 to 750 nm, and its place is only rough.", "The lowest plasmon is taken as the first energy at which ε₁ rises through zero with an ε₂ under 2, or under 5 if that zero is sharp. The strongest peak of energy loss can lie far higher. Over 8 eV ε₁ often grazes zero, so the plasmon can be many eV wide, and another zero could have counted. Its energy hasn't been tested against measurement."], "structure": {"cell": {"a": 4.257, "b": 5.65, "c": 8.638}, "sites": [["Y", "4i", 0, 0, 0.3014], ["Pt", "4g", 0, 0.2582, 0], ["Al", "2b", 0, 0.5, 0.5]], "relaxed_in": "r²SCAN", "starting_structure": "a calculated one from the Alexandria database"}, "values": {"unscreened_plasma_energy_of_free_electrons_eV": 4.35, "least_unscreened_plasma_energy_over_polarisations_eV": 2.64, "polarisation_of_plasmon_and_onset": "along a", "lowest_plasmon_eV": 13.3, "interband_onset_eV": null, "reflectance_percent": {"450 nm": 39, "550 nm": 55, "633 nm": 60, "650 nm": 61}, "permittivity_at_633_nm": {"ε1": -4.7, "ε2": 14}, "dip_in_reflectance": {"wavelength_nm": 400, "reflectance_percent": 30}, "interband_ε2": {"0.5 eV": 55, "0.75 eV": 37, "1 eV": 30, "1.25 eV": 24, "1.5 eV": 19, "2 eV": 13, "3 eV": 7.0, "5 eV": 7.2}, "plasmonic_quality_−ε1/ε2_at_633_nm": 0.34, "colour_CIELAB": {"L*": 79, "a*": 0, "b*": 16, "C*": 16}, "sunlight_absorbed_by_an_opaque_piece_percent": 40, "daylight_through_a_10_nm_film_percent": 37, "width_of_hyperbolic_range_eV": 0.0, "absorption_of_a_small_sphere_in_water_um2_per_um3": {"400 to 700 nm": 27, "700 to 1350 nm": 5.4}, "mean_interband_ε2_from_800_to_2500_nm": 31}, "ground_state": {"method": "r²SCAN", "program": "dft", "energy_above_hull_meV_per_atom": 62, "magnetic_order": "none"}, "notes_on_the_results": {"notes": ["The free electrons' plasma energy is 4.35 eV (5.7 along a, 2.6 along b and 4.1 along c). The plasmon is given for light polarised along a, where the crystal conducts best. That polarisation's ε₁ first rises through zero at 2.81 eV, but with an ε₂ of 3.8 that is too damped to count as a plasmon. With such a loss a zero counts only if its width is under a fifth of its energy, and this one's width is 0.82 eV. The lowest zero that is sharp, or has little loss, is the plasmon at 13.30 eV.", "Up to 8 eV, the mean ε₂ of the transitions between bands has a local peak of 10 at 4.1 eV. For light polarised along a, the ε₂ of the transitions between bands is already over 1 at 0.3 eV, the lowest energy that is looked at, so no onset is given. A clear window, in which it stays under 1 just above the plasmon, is looked for only where the plasmon lies under 5 eV.", "At 633 nm, by axis, ε is −10 + 7.1i along a, −0.25 + 24i along b and −3.5 + 10i along c. Depending on the polarisation, it reflects 73% along a, 57% along b and 51% along c, a contrast of 22 points.", "Between 0.5 and 5 eV, a small sphere of it in water absorbs with its most prominent peak at 2.52 eV, where its cross-section for each volume is 37 μm² per μm³ and ε is −2.8 + 4.1i for the polarisation that absorbs most. By 5 eV that cross-section has risen further, to 63. The sphere's plasmon needs ε₁ near −3.5 and a small ε₂.", "From 2.81 eV to 6.09 eV, ε₁ is negative for one polarisation and positive for another, and that is the widest of several such stretches. But to count as hyperbolic it has to be larger in size than ε₂ in both, and no such range is 0.05 eV wide. Within that stretch it comes nearest at 4.11 eV, where ε is 1.6 + 8.6i along a, −4.2 + 7.7i along b and 8.0 + 14i along c."]}, "run_times": {"this_property": ["r²SCAN single point with independent-particle optics (5 atoms, 576 k-points, 288-point k-mesh for the optics, 83 bands, k·p interpolation between the k-points): 66 s on 4 vCPUs (Intel Xeon)."]}}